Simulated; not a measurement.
{"formula": "Ba2LaCu2CoO7", "space_group": "Pmmm", "property": "surface energy and work function", "of": {"face": "(1 0 0)", "terminations": ["Ba2LaO2, with Cu2CoO5 at 1.96 Å beneath it as cut", "Cu2CoO5, with Ba2LaO2 at 1.96 Å beneath it as cut"]}, "method": {"name": "r²SCAN on a slab", "program": "dft", "known_error": "In our r²SCAN tests on four faces of Fe and Ni, work functions were 0.25 to 1.0 eV too low, and Fe's mean surface energy matched measurement; other magnets' are untested."}, "notes": ["The slab was started in the crystal's magnetic order, and no other was tried at the face.", "The surface stress is rough: in our test on one face of a metal, it went from 0.8 to 1.9 N/m with the mesh and the thickness.", "The moments are sizes, for each element's outermost atoms, however deep those lie. Each is within a sphere whose radius is about 0.4 of its atom's shortest bond, so a change in that bond at the face changes the value by that alone.", "The cut breaks 17.3 Ba–O (2.80 to 2.92 Å), 4.3 Cu–O (1.96 Å) and 4.3 La–O (2.52 Å) bonds per nm², for the two new faces together.", "The slab's two sides differ, so its energy and stress are their means, and any pair of numbers is in the order of the terminations.", "The slab's atoms weren't shaken in DFT, so any distortion that orders the orbitals at the face may have been missed. In our tests with a U on six faces whose ions have a choice of orbitals, shaking lowered two surface energies, by 12 and 23%.", "The slab is bare and stoichiometric. A learned potential (PET-OMat) chose its cut and starting positions, from which r²SCAN relaxed it, with its middle held. A reconstruction may have been missed, and no other thickness was tried.", "The remaining notes are on the crystal's structure and ground state.", "r²SCAN binds monovalent Cu in oxides too weakly against divalent Cu and the metal, by about 0.1 eV for each Cu atom in our test against measurement. So it makes Cu₂O unstable against CuO and Cu, though the real one is stable.", "A non-collinear magnetic order, of which none was calculated, may be lower.", "Without a U, r²SCAN can turn an insulating oxide or halide with moments into a metal.", "r²SCAN can give a metal moments that are too large, or that the real one lacks, and can choose the wrong order."], "caution": "Some of these results are doubtful; see the notes after them.", "values": {"mean_surface_energy_J_per_m2": 1.3, "work_function_eV": [1.76, 5.96], "mean_tensile_surface_stress_averaged_over_directions_N_per_m": 1.6, "outer_atoms_move_out_from_slab_middle_A": [{"Ba": -0.21, "La": -0.02, "O": 0.17}, {"Cu": 0.0, "Co": -0.13, "O": {"least": -0.43, "greatest": -0.02}}], "moment_within_spheres_of_topmost_atoms_μB": [{"Co": 1.84}, {"Co": 2.21}], "their_moment_within_spheres_in_the_crystal_μB": [{"Co": 2.02}, {"Co": 2.02}]}, "structure": {"cell": {"a": 3.915, "b": 3.911, "c": 11.803}, "sites": [["Ba", "2q", 0, 0, 0.316], ["La", "1a", 0, 0, 0], ["Cu", "2t", 0.5, 0.5, 0.1474], ["Co", "1h", 0.5, 0.5, 0.5], ["O", "1d", 0.5, 0, 0.5], ["O", "2r", 0, 0.5, 0.1356], ["O", "2s", 0.5, 0, 0.1339], ["O", "2t", 0.5, 0.5, 0.3506]], "relaxed_in": "r²SCAN", "starting_structure": "a calculated one from the Materials Project", "slab": {"atoms": 78, "thickness_A": 11.7, "surface_cell": {"a": 3.91, "b": 23.61, "gamma": 90.0}}}, "ground_state": {"method": "r²SCAN", "program": "dft", "energy_above_hull_meV_per_atom": 26, "magnetic_order": "antiferromagnetic"}, "notes_on_the_results": {"notes": ["In r²SCAN+U (U = 2.3 eV on Co) the crystal has a gap of 0.19 eV. Here it's relaxed and cut without the U, which our slabs keep only for closed shells, or for magnets with a clear gap. The slab's d or f electrons may still have settled in other orbitals than the crystal's, which isn't checked directly."]}, "run_times": {"this_property": ["The learned potential PET-OMat, first guess at the structure, which DFT may not use (26 atoms): 18 s on 4 vCPUs (AMD EPYC).", "The learned potential PET-OMat, screening and relaxations of candidate slabs, 5 runs: from 47 s (at most 96 atoms, 1 face) to 4.4 min (at most 142 atoms, 6 faces) on 16 vCPUs, summing to 12 min.", "r²SCAN relaxation in a fixed cell, 3 runs (spin-polarised, cell with vacuum): from 89 s (26 atoms, 50 k-points, 6 steps) to 5.6 min (78 atoms, 20 k-points, 7 steps) on 16 vCPUs, summing to 12 min.", "r²SCAN single point, 5 runs (spin-polarised): from 2.4 min (26 atoms, 714 k-points) to 12 min (78 atoms, 49 k-points, cell with vacuum) on 16 vCPUs, summing to 25 min.", "r²SCAN single point (26 atoms, 588 k-points, spin-polarised): 6 s on one H100 GPU.", "r²SCAN single point with band energies (78 atoms, 49 k-points, bands at 15 k-points, spin-polarised, cell with vacuum): 12 min on 16 vCPUs (Intel Xeon).", "Together these used 16 vCPU-hours and 6 s of an H100.", "These runs were for 3 cuts of its faces together."]}}